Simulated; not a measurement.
{"formula": "C16H16N2O5S", "space_group": "P2_1", "property": "Bader charges", "method": {"name": "r²SCAN+rVV10, with Bader's analysis of the density", "program": "our DFT code", "known_error": "In our tests on over 100 crystals, our DFT code's and VASP's mean charges of an element differed by 0.01 e in the median, and by about 0.3 e at most, in perchlorates, where our DFT code's match a calculation with all the electrons."}, "notes": ["Sites are numbered by element in the order of the structure's list, and are given only where an element's atoms differ by 0.05 e or more.", "A Bader charge is not an oxidation state: in a salt it's usually smaller, and in an alloy it also counts how the atoms share the space.", "Our own script averages the atoms' charges, and gives any maximum of the density on a bond between two like atoms of a non-metal or metalloid to those atoms.", "The remaining notes are on the crystal's structure and ground state.", "In a crystal of molecules, the gap in r²SCAN+rVV10 was typically 35 to 45% narrower than by G₀W₀ in our tests."], "values": {"mean_charges_e": {"C": 0.19, "H": 0.12, "O": -1.27, "N": -0.81, "S": 2.97}, "charges_of_unlike_sites_e": {"C1": -0.01, "C2": -0.03, "C3": -0.02, "C4": -0.02, "C5": -0.03, "C6": -0.01, "C7": -0.01, "C8": -0.04, "C9": -0.03, "C10": 1.49, "C11": 0.0, "C12": 0.41, "C13": -0.02, "C14": -0.02, "C15": -0.22, "C16": 1.63, "H1": 0.06, "H2": 0.07, "H3": 0.13, "H4": 0.1, "H5": 0.05, "H6": 0.43, "H7": 0.06, "H8": 0.05, "H9": 0.1, "H10": 0.11, "H11": 0.07, "H12": 0.09, "H13": 0.04, "H14": 0.05, "H15": 0.43, "H16": 0.08, "O1": -1.21, "O2": -1.36, "O3": -1.38, "O4": -1.23, "O5": -1.15, "N1": -0.69, "N2": -0.92}, "mean_basin_volumes_Å3": {"C": 9.9, "H": 6.0, "O": 16.4, "N": 12.8, "S": 6.1}}, "structure": {"cell": {"a": 4.832, "b": 15.389, "c": 10.257, "beta": 98.86}, "sites": [["C", "2a", 0.0138, 0, 0.2648], ["C", "2a", 0.0096, 0.0701, 0.8137], ["C", "2a", 0.0691, 0.9252, 0.7343], ["C", "2a", 0.0695, 0.5503, 0.6346], ["C", "2a", 0.1007, 0.5184, 0.8659], ["C", "2a", 0.1606, 0.9933, 0.8199], ["C", "2a", 0.1769, 0.4338, 0.3556], ["C", "2a", 0.223, 0.9284, 0.2965], ["C", "2a", 0.2371, 0.5786, 0.2764], ["C", "2a", 0.2409, 0.846, 0.7221], ["C", "2a", 0.2649, 0.6163, 0.6617], ["C", "2a", 0.2345, 0.2453, 0.614], ["C", "2a", 0.2902, 0.5859, 0.8958], ["C", "2a", 0.3312, 0.5098, 0.3602], ["C", "2a", 0.3728, 0.6337, 0.7929], ["C", "2a", 0.3937, 0.6615, 0.2783], ["H", "2a", -0.018, 0.5368, 0.533], ["H", "2a", 0.0384, 0.4796, 0.9449], ["H", "2a", 0.08, 0.1239, 0.8785], ["H", "2a", 0.0828, 0.2405, 0.5246], ["H", "2a", 0.1875, 0.8758, 0.2247], ["H", "2a", 0.1418, 0.7759, 0.9707], ["H", "2a", 0.1323, 0.2502, 0.7014], ["H", "2a", 0.2177, 0.9017, 0.3948], ["H", "2a", 0.2465, 0.3801, 0.4204], ["H", "2a", 0.334, 0.6541, 0.5837], ["H", "2a", 0.3513, 0.9863, 0.8898], ["H", "2a", 0.3735, 0.6021, 0.9971], ["H", "2a", 0.4352, 0.9531, 0.2944], ["H", "2a", 0.3704, 0.3014, 0.6093], ["H", "2a", 0.4428, 0.8201, 0.0315], ["H", "2a", 0.477, 0.0163, 0.5706], ["O", "2a", 0.2639, 0.8165, 0.6141], ["O", "2a", 0.2354, 0.2366, 0.272], ["O", "2a", 0.2641, 0.2142, 0.035], ["O", "2a", 0.3393, 0.7188, 0.1966], ["O", "2a", 0.3983, 0.1668, 0.6199], ["N", "2a", 0.2796, 0.824, 0.9566], ["N", "2a", 0.3831, 0.8103, 0.8378], ["S", "2a", 0.4006, 0.2217, 0.1697]], "relaxed_in": "r²SCAN+rVV10", "starting_structure": "a measured one from the Crystallography Open Database"}, "ground_state": {"method": "r²SCAN+rVV10", "program": "our DFT code", "energy_above_hull_meV_per_atom": 250, "magnetic_order": "none"}, "notes_on_the_results": {"notes": ["The basins leave out 2% of the cell, where the density is under 0.001 electrons per bohr³.", "The remaining notes are on the crystal's structure and ground state.", "Its volume ends 5% smaller than in the measured structure from which it began. The calculation leaves out thermal and zero-point expansion."]}, "run_times": {"this_property": ["Our DFT code, r²SCAN+rVV10 single point with Bader charges (80 atoms, 56 k-points): 73 s on 16 vCPUs (Intel Xeon)."]}}